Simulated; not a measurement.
{"material": "amorphous Sn₆₄Ge₂₁In₁₅ oxide", "family": "amorphous oxide semiconductors", "design": {"base": "Sn", "second": "In", "second_percent": 15, "third": "Ge", "third_percent": 21, "fourth": null, "fourth_percent": 0}, "nominal_atomic_percent": {"Ge": 7.18, "In": 5.13, "O": 65.81, "Sn": 21.88}, "method": "One cell of this glass, which learned potentials quenched from the melt and DFT then relaxed. One cell's values scatter about the glass's. Springs kept the hot anions from pairing. So fast a quench leaves more disorder than a real glass has, and the composition may really crystallise or unmix. VASP then calculated the cells in r²SCAN+rVV10 at one k-point, without spin. A cell counts as relaxed if no force is over 0.15 eV/Å. A learned potential proposes how the ions follow a strain or a field, and directions in which it slides are pinned. That can leave one cell's modulus a fifth too high. The moduli are Voigt's averages, an upper bound. Neighbours are counted within 1.32 times the cation's usual distance to its three nearest anions, and their means are over the cations. The mean bond length averages each kind of bond's median. The formation energy is from the elements' crystals and molecules, whose runs had their own cutoff and k-meshes, with no correction. The electrons' responses are plain r²SCAN's. The spectrum is of independent electrons on a finer mesh, with the empty bands raised by HSE06's shift. Tauc's line is fitted where α is 30,000 to 200,000 per cm, and no gap is given where it ends well below the cells' lowest transitions. The index is at 633 nm, from ε∞ in a finite field, with that spectrum's dispersion.", "check_against_measurements": {"summary": "Against measurements on dense films and bulk glasses of oxides and oxynitrides, this method's mean error, and its root-mean-square error in a change, were: density 1% low and 5% (45 cases); Young's modulus 18% low and 21% (29 cases); index 1% high and 3% (34 cases); dielectric constant κ 3% low and 37% (76 cases); Tauc gap 13% low and 23% (31 cases, and 1 with no value). Over amorphous materials of all sorts, they were 1% high and 2% for 50 bond lengths, and 1% high and 13% for 53 coordination numbers. No formation energy or thermal conductivity was compared.", "properties": {"density": {"bar": "met", "least_change_taken_as_resolved": "12%"}, "Young's modulus": {"bar": "missed, with an error in a change of 21% (23% among films), against a bar of 11% and 64% for predicting no change", "least_change_taken_as_resolved": "26%"}, "refractive index": {"bar": "missed, with an error in a change of 4.1% among films, against a bar of 3.5% and 19% for predicting no change", "least_change_taken_as_resolved": "7%"}, "dielectric constant κ": {"bar": "missed, with an error in a change of 37% (45% among films), against a bar of 15% and 90% for predicting no change", "least_change_taken_as_resolved": "57%"}, "mean bond length": {"bar": "missed, with an error in a change of 2.7% among films, against a bar of 2% and 22% for predicting no change", "least_change_taken_as_resolved": "4%"}, "mean coordination number": {"bar": "missed, with an error in a change of 13% (15% among films), against a bar of 10% and 69% for predicting no change", "least_change_taken_as_resolved": "17%"}}}, "atoms_in_the_cell": {"Ge": 7, "In": 6, "O": 67, "Sn": 22}, "density_g_per_cm3": 6.262, "youngs_modulus_gpa": 105.009, "mean_coordination": 5.6, "mean_bond_length_angstrom": 2.035, "formation_energy_ev_per_atom": -1.747, "bulk_modulus_gpa": 100.935, "shear_modulus_gpa": 39.578, "failures": [], "structure_from_the_learned_potential": {"cubic_cell_side_angstrom": 10.914, "positions_angstrom": {"Ge": [[10.323, 1.487, 8.4], [9.943, 9.976, 6.09], [5.651, 3.462, 9.145], [6.769, 3.163, 4.428], [2.874, 1.908, 0.384], [3.17, 8.902, 3.269], [1.021, 1.037, 4.764]], "In": [[7.682, 7.034, 2.094], [9.319, 4.962, 3.963], [2.774, 2.022, 8.114], [4.98, 6.246, 10.614], [6.8, 1.009, 7.059], [10.902, 10.623, 0.63]], "O": [[0.558, 6.568, 9.517], [5.45, 5.5, 5.671], [2.54, 0.986, 3.979], [0.2, 3.985, 10.864], [10.561, 3.232, 8.098], [7.084, 4.832, 3.772], [0.733, 1.952, 6.219], [1.024, 7.472, 4.211], [2.67, 3.205, 10.11], [8.155, 6.216, 6.841], [8.091, 2.448, 3.58], [0.261, 8.602, 7.035], [2.794, 6.042, 5.454], [5.846, 10.695, 5.597], [4.552, 3.043, 7.747], [10.158, 10.092, 2.711], [10.76, 1.79, 3.612], [9.836, 0.816, 10.008], [1.13, 1.062, 8.891], [6.323, 7.345, 9.354], [9.315, 6.976, 3.303], [3.557, 0.871, 10.021], [7.359, 10.318, 3.353], [3.872, 4.726, 3.271], [0.951, 6.532, 1.774], [9.237, 8.436, 8.821], [4.444, 5.893, 8.126], [5.317, 10.651, 8.047], [10.521, 8.53, 0.707], [9.579, 4.288, 1.969], [2.788, 0.162, 7.055], [6.288, 1.808, 9.313], [9.539, 4.029, 5.807], [8.725, 0.255, 5.451], [5.148, 4.204, 10.582], [2.078, 4.221, 7.801], [0.51, 4.738, 4.297], [5.799, 6.312, 1.653], [6.765, 4.524, 8.29], [1.851, 9.101, 2.095], [10.368, 10.757, 7.622], [1.839, 3.677, 2.378], [7.61, 8.89, 1.147], [2.833, 8.523, 7.598], [5.822, 8.259, 6.481], [8.866, 8.618, 5.779], [6.496, 7.727, 3.788], [1.478, 9.514, 10.106], [7.035, 2.934, 6.173], [1.247, 1.376, 0.949], [5.242, 2.43, 4.22], [2.873, 6.309, 10.653], [2.777, 3.395, 5.46], [9.284, 5.232, 8.884], [3.036, 9.007, 5.063], [3.583, 7.185, 3.074], [8.441, 6.556, 0.221], [4.975, 9.341, 0.261], [3.965, 1.994, 1.686], [4.555, 9.924, 3.114], [7.408, 10.4, 9.766], [8.06, 3.312, 10.49], [8.529, 1.822, 7.979], [0.391, 6.046, 6.745], [6.37, 0.8, 0.865], [0.455, 10.31, 5.08], [9.379, 1.336, 1.453]], "Sn": [[3.428, 2.727, 3.49], [8.025, 1.363, 10.707], [7.074, 9.175, 5.055], [1.418, 10.016, 8.178], [8.965, 0.688, 3.417], [3.819, 4.704, 6.603], [10.834, 8.197, 2.729], [4.279, 9.713, 6.59], [0.664, 3.995, 6.205], [6.041, 9.989, 1.859], [9.268, 4.795, 10.861], [2.025, 5.685, 3.331], [7.836, 8.415, 10.14], [5.366, 10.903, 10.002], [1.742, 7.581, 6.079], [8.518, 3.87, 7.504], [5.296, 6.071, 3.659], [9.876, 6.874, 7.858], [1.644, 4.863, 9.719], [0.093, 2.863, 1.817], [6.248, 6.481, 7.42], [1.396, 7.704, 0.107]]}}, "structure_relaxed_by_dft": {"cubic_cell_side_angstrom": 10.898, "positions_angstrom": {"Ge": [[10.322, 1.491, 8.4], [9.931, 9.954, 6.097], [5.644, 3.465, 9.142], [6.751, 3.183, 4.42], [2.878, 1.895, 0.379], [3.15, 8.911, 3.262], [1.031, 1.026, 4.764]], "In": [[7.667, 6.992, 2.094], [9.304, 4.957, 3.968], [2.779, 2.009, 8.089], [4.963, 6.279, 10.586], [6.795, 1.02, 7.043], [0.001, 10.609, 0.644]], "O": [[0.529, 6.54, 9.495], [5.448, 5.49, 5.653], [2.54, 0.974, 3.953], [0.205, 3.972, 10.851], [10.566, 3.239, 8.096], [7.072, 4.854, 3.761], [0.749, 1.942, 6.227], [1.013, 7.459, 4.21], [2.675, 3.19, 10.085], [8.154, 6.199, 6.802], [8.075, 2.464, 3.573], [0.253, 8.584, 7.02], [2.798, 6.035, 5.445], [5.822, 10.689, 5.589], [4.556, 3.036, 7.729], [10.125, 10.085, 2.715], [10.744, 1.792, 3.626], [9.83, 0.823, 10.012], [1.148, 1.054, 8.896], [6.336, 7.342, 9.327], [9.296, 6.972, 3.309], [3.562, 0.844, 10.007], [7.345, 10.319, 3.357], [3.865, 4.723, 3.262], [0.943, 6.526, 1.77], [9.219, 8.419, 8.786], [4.436, 5.895, 8.107], [5.317, 10.614, 8.043], [10.477, 8.517, 0.7], [9.569, 4.297, 1.973], [2.784, 0.157, 7.026], [6.277, 1.804, 9.307], [9.535, 4.004, 5.796], [8.707, 0.261, 5.464], [5.13, 4.232, 10.566], [2.089, 4.22, 7.779], [0.512, 4.728, 4.287], [5.777, 6.305, 1.64], [6.757, 4.522, 8.272], [1.819, 9.118, 2.104], [10.362, 10.743, 7.625], [1.839, 3.671, 2.362], [7.613, 8.865, 1.165], [2.831, 8.499, 7.603], [5.807, 8.24, 6.461], [8.839, 8.603, 5.772], [6.456, 7.754, 3.758], [1.479, 9.483, 10.095], [7.027, 2.944, 6.164], [1.251, 1.369, 0.956], [5.231, 2.429, 4.225], [2.854, 6.299, 10.623], [2.775, 3.386, 5.441], [9.254, 5.221, 8.872], [3.036, 8.986, 5.062], [3.565, 7.187, 3.055], [8.44, 6.546, 0.221], [4.985, 9.284, 0.251], [3.978, 1.986, 1.681], [4.532, 9.936, 3.096], [7.417, 10.38, 9.755], [8.037, 3.307, 10.488], [8.522, 1.826, 7.973], [0.402, 6.027, 6.737], [6.361, 0.777, 0.871], [0.456, 10.283, 5.072], [9.358, 1.352, 1.463]], "Sn": [[3.426, 2.722, 3.476], [8.012, 1.358, 10.697], [7.056, 9.172, 5.048], [1.421, 10.001, 8.171], [8.945, 0.702, 3.422], [3.825, 4.692, 6.587], [10.807, 8.196, 2.735], [4.271, 9.692, 6.587], [0.671, 3.984, 6.193], [6.037, 9.947, 1.864], [9.256, 4.782, 10.846], [2.017, 5.678, 3.321], [7.852, 8.4, 10.14], [5.37, 10.872, 9.996], [1.742, 7.569, 6.07], [8.509, 3.863, 7.489], [5.274, 6.08, 3.646], [9.858, 6.852, 7.835], [1.638, 4.841, 9.693], [0.089, 2.856, 1.823], [6.25, 6.47, 7.404], [1.358, 7.674, 0.093]]}}, "run_times": ["melt and quench on the learned potential PET-MAD-S 1.6 (with VASP's single points, to correct its pressure), 6 runs (97 to 102 atoms): 2,408 to 14,810 s each on 16 vCPUs (AMD EPYC).", "r²SCAN+rVV10 relaxation in VASP, 6 runs (97 to 102 atoms): 694 to 1,809 s each on 16 vCPUs (AMD EPYC, Intel Xeon).", "r²SCAN response to a field in VASP, 4 runs (97 to 102 atoms): 1,785 to 4,213 s each on 16 vCPUs (AMD EPYC, Intel Xeon).", "r²SCAN+rVV10 force constants in VASP, 4 runs (97 to 102 atoms): 1,252 to 2,123 s each on 16 vCPUs (AMD EPYC, Intel Xeon).", "r²SCAN+rVV10 elastic constants in VASP, 6 runs (97 to 102 atoms): 1,740 to 4,543 s each on 16 vCPUs (AMD EPYC, Intel Xeon).", "HSE06 levels in VASP, 4 runs (97 to 102 atoms): 370 to 497 s each on 16 vCPUs (AMD EPYC).", "r²SCAN optical spectrum in VASP, 4 runs (97 to 102 atoms): 942 to 2,502 s each on 16 vCPUs (AMD EPYC, Intel Xeon)."]}